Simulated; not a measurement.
{"formula": "V3As", "space_group": "Pm-3n", "property": "surface energy and work function", "of": {"face": "(1 1 0)", "terminations": ["half a plane of As, with V at 0.83 Å beneath it as cut", "half a plane of As, with V at 0.83 Å beneath it as cut"]}, "method": {"name": "r²SCAN on a slab", "program": "dft", "known_error": "In our r²SCAN tests, work functions were 0.2 eV too low on average and up to 0.7 (37 faces of 16 crystals), and five elements' mean surface energies within 21% of measurement; compounds' are untested."}, "notes": ["The surface stress is rough: in our test on one face of a metal, it went from 0.8 to 1.9 N/m with the mesh and the thickness.", "The cut leaves half of one plane on each side, and a face that ends in a whole plane can have very different values.", "The slab's two sides end in the same planes, but their atoms may lie differently, so its energy and stress are their means, and any pair of numbers has one for each.", "The slab is bare and stoichiometric. A learned potential (PET-OMat) chose its cut and starting positions, from which r²SCAN relaxed it, with its middle held. A reconstruction may have been missed, and no other thickness was tried."], "structure": {"cell": {"a": 4.704}, "sites": [["V", "6c", 0.25, 0, 0.5], ["As", "2a", 0, 0, 0]], "relaxed_in": "r²SCAN", "starting_structure": "a calculated one from the Materials Project", "slab": {"atoms": 64, "thickness_A": 13.3, "surface_cell": {"a": 4.7, "b": 13.31, "gamma": 90.0}}}, "values": {"mean_surface_energy_J_per_m2": 2.36, "work_function_eV": [4.1, 4.5], "mean_tensile_surface_stress_averaged_over_directions_N_per_m": 2.7, "outer_atoms_move_out_from_slab_middle_A": [{"As": -0.15}, {"As": -0.09}]}, "ground_state": {"method": "r²SCAN", "program": "dft", "energy_above_hull_meV_per_atom": 0, "magnetic_order": "none"}, "notes_on_the_results": {"notes": ["The cut breaks 38.3 V–As (2.63 Å) and 32.0 V–V (2.35 to 2.88 Å) bonds per nm², for the two new faces together.", "Another cut of this face gives 2.34 J/m², as the mean of its two sides."]}, "run_times": {"this_property": ["The learned potential PET-OMat, first guess at the structure, which DFT may not use (8 atoms): 10 s on 4 vCPUs (AMD EPYC).", "The learned potential PET-OMat, screening and relaxations of candidate slabs, 3 runs (at most 112 atoms): from 38 s (1 face) to 2.5 min (8 faces) on 16 vCPUs, summing to 4.0 min.", "r²SCAN relaxation in a fixed cell, 5 runs (cell with vacuum): from 53 s (24 atoms, 64 k-points, 8 steps) to 2.0 min (64 atoms, 24 k-points, 5 steps) on 16 vCPUs (AMD EPYC), summing to 6.3 min.", "r²SCAN single point, 7 runs: from 11 s (16 atoms, 1,134 k-points) to 2.1 min (64 atoms, 60 k-points, cell with vacuum) on 16 vCPUs (AMD EPYC), summing to 6.5 min.", "r²SCAN single point, 3 runs (8 atoms): from 32 s (2,016 k-points) to 2.7 min (2,142 k-points) on 4 vCPUs (AMD EPYC), summing to 4.9 min.", "Together these used 4.8 vCPU-hours.", "These runs were for 5 cuts of its faces together."]}}